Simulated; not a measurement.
{"formula": "GaAlO3", "space_group": "R32", "property": "point defect", "of": {"defect": "Mg on Ga's site"}, "method": {"name": "DD-RSH-CAM supercell at one k-point, with the atoms relaxed from where r²SCAN left them after a search in PBEsol, and corrected for its size, with r²SCAN's changes of energy in a larger supercell of 190 atoms", "program": "VASP 6.6.1, with our DFT code for the band gap and the permittivities, and pydefect 0.10.1 for the correction", "known_error": "Four deep acceptors' levels were 0.4 to 1.2 eV deeper than measured; those tests had no larger supercell and no relaxation in the hybrid."}, "notes": ["Charges from +1 to −1 were calculated, in a supercell of 80 atoms whose images lie 9.8 Å apart. There, at one mean-value k-point, away from Γ, VASP relaxed 14 defect structures with PBEsol, and then, with r²SCAN, the best at each charge that the defect held. A relaxation stops, often at its first step in the second functional, once it is predicted to gain under 4 meV more in the first or 8 meV in the second, and that gain is counted. One that runs out of steps may have up to 50 meV left. The size correction (after Kumagai and Oba) uses a static permittivity of 10.7 to 14.9 by axis.", "This Mg has no valence electron left to give once the defect's charge is −1, so at +1 the further holes are on the host's atoms, some of which may have formed a new bond. Only the nearest neighbours are listed, so longer bonds may be left out.", "The remaining notes are on the crystal's structure and ground state.", "The gap in r²SCAN is typically 20 to 30% too narrow, by our tests."], "caution": "Some of these results are doubtful; see the notes after them.", "structure": {"cell": {"a": 4.876, "c": 13.212}, "sites": [["Ga", "6c", 0, 0, 0.1043], ["Al", "6c", 0, 0, 0.3971], ["O", "9d", 0.3165, 0, 0], ["O", "9e", 0.7055, 0, 0.5]], "relaxed_in": "r²SCAN", "starting_structure": "an ordered model of a disordered alloy, made by putting other elements into a structure from the Materials Project or the Crystallography Open Database and relaxing it with the learned potential PET-OMat"}, "values": {"host_band_gap_eV": 7.68, "stable_charges": [1, 0, -1], "further_charges_may_be_stable": true, "transition_levels": [{"charges": "+1/0", "above_valence_band_eV": 1.58, "below_conduction_band_eV": 6.09}, {"charges": "0/-1", "above_valence_band_eV": 1.99, "below_conduction_band_eV": 5.68}], "capture_of_a_carrier": {"charge_before": 0, "captures": "electron", "zero_phonon_line_eV": 5.68, "relaxation_energy_eV": 1.68, "mean_phonon_energy_meV": 66, "huang_rhys_factor": 25.3, "classical_barrier_to_nonradiative_capture_eV": 2.39, "emission_peak_if_radiative_eV": 4.01, "emission_width_at_300_K_eV": 0.85}}, "ground_state": {"method": "r²SCAN", "program": "our DFT code", "energy_above_hull_meV_per_atom": 20, "magnetic_order": "none"}, "notes_on_the_results": {"notes": ["VASP then relaxed the perfect cell and three of the defect's structures in DD-RSH-CAM, on the same lattice. The perfect cell's atoms moved by up to 0.01 Å, which gained 0.02 eV, and the defect's structures were given the same moves beforehand. The valence-band top is the perfect cell's highest level, moved by r²SCAN's step from its k-point to the true top. The gap of 7.68 eV is DD-RSH-CAM's by our DFT code on r²SCAN's structure, plus the 0.03 eV by which relaxing widened it at the cell's k-point. DD-RSH-CAM's share of exact exchange falls from 100% at short range to 29% at long range, which is the inverse of the crystal's electronic permittivity, and is half way between at 0.3 Å.", "With r²SCAN, VASP also relaxed the states that are stable or nearly so in a larger supercell, of 190 atoms whose images lie 13.0 Å apart, and corrected them likewise. That changed their energies by +0.07 eV at +1, −0.01 eV at 0 and −0.02 eV at −1. DD-RSH-CAM wasn't run in that cell, and its energies at those charges are given the same changes.", "As the Fermi level rises through the gap, the defect's charge goes from +1 to 0, then −1. (+1/0) lies 1.58 eV above the valence-band top and 6.09 eV below the conduction-band bottom. (0/−1) lies 1.99 eV above the valence-band top and 5.68 eV below the conduction-band bottom.", "Counting from the valence-band top, the study from r²SCAN's energies, in HSE06's gap of 6.0 eV, has (0/−1) at 1.33 eV. That puts (0/−1) 4.69 eV below HSE06's conduction-band bottom. That study's energy at a charge of 0 isn't plain r²SCAN's, whose self-interaction tends to spread a carrier. The trapped hole's energy is taken from its orbital, as calculated in the same structure without that carrier.", "At a charge of −1, it has 6 O at 1.98 to 2.13 Å, where Ga had 6 O at 1.91 to 2.07 Å. At a charge of 0, with one unpaired electron and 84% of the atoms' spin on one O, it has 5 O at 1.91 to 2.14 Å, where Ga had 6 O at 1.91 to 2.07 Å (of which 1 O is now 2.35 Å away). At a charge of +1, it has 6 O at 1.89 to 2.26 Å, where Ga had 6 O at 1.91 to 2.07 Å, and one O atom has moved 0.9 Å off its site.", "The defect's own relaxation in DD-RSH-CAM gained 0.07 eV at +1, 0.05 eV at 0 and 0.01 eV at −1. With self-interaction taken out, the study in r²SCAN traps a hole 1.33 eV from the valence-band top, at a charge of 0. Methods can differ by half an eV or more on such a carrier, even on one structure.", "At a charge of 0 the defect can capture an electron from the conduction-band bottom, which frees 5.68 eV. The atoms then move, by 2.2 amu^½ Å in mass-weighted distance, and give 1.68 eV to phonons, so the emission peaks at 4.01 eV. Of that relaxation, 0.41 eV is the correction for the cell's size, mostly for the ions' polarisation beyond it. The motion and its forces are only those within the cell. By the forces that set off that motion, the phonons' mean energy is 66 meV, and so the Huang–Rhys factor is 25. That makes the band 0.78 eV wide at half its height in the cold, and 0.85 eV at 300 K. The two states' parabolas cross 2.4 eV up, which is the classical barrier to capture without light. Any error in DD-RSH-CAM's gap passes into these energies. Stiff modes rule the phonons' mean energy, so the Huang–Rhys factor is a lower bound. This hybrid's light wasn't checked against measurement.", "No starting structure put a second hole into the first one's distortion, so a state with two may lie lower than any here, which would deepen its level or add one.", "In the study in r²SCAN, the last hole at a charge of +1 is bound hardly more deeply, if at all, than one that traps itself in the perfect crystal, which gains 0.76 eV with its self-interaction avoided. So it may belong or pass to the host, and that charge may not be stable. In our tests on nine oxides of Zn, Cd or main-group metals, DD-RSH-CAM's gap was always wider than the measured one, by 0.7 eV on average. So this gap may be too wide, and levels may lie nearer one edge or both than is given."]}, "run_times": {"this_property": ["Our DFT code, r²SCAN DFPT permittivity and Born charges with their ground state (10 atoms, 100 k-points, further k-points of its own for the field's response): 13 s on 4 vCPUs (AMD EPYC).", "Our DFT code, RPA@r²SCAN dielectric matrix at one q-point with its ground state (10 atoms, 9 k-points, 814 empty bands, 150 eV screening cutoff): 17 s on 4 vCPUs (AMD EPYC).", "Our DFT code, DD-RSH-CAM single point (10 atoms, 4×4×4 k-mesh): 12 s on 16 vCPUs (AMD EPYC).", "Our DFT code, DD-RSH-CAM's screened stand-in single point with band energies (10 atoms, 4×4×4 k-mesh, bands at 3 k-points): 25 s on 16 vCPUs (AMD EPYC).", "Our DFT code, r²SCAN single point (10 atoms, 100 k-points): 5 s on 4 vCPUs (AMD EPYC).", "Our DFT code, HSE06 single point with band energies (10 atoms, 4×4×4 k-mesh, bands at 3 k-points): 18 s on 16 vCPUs (AMD EPYC).", "Our DFT code, r²SCAN single point with band energies (10 atoms, 6×6×6 k-mesh, bands at 4 k-points): 8 s on 4 vCPUs (AMD EPYC).", "Our DFT code, r²SCAN DFPT Γ-point phonons, permittivity and Born charges with their ground state (10 atoms, 100 k-points, further k-points of its own for the field's response): 11 s on 16 vCPUs (AMD EPYC).", "pydefect, finite-size charge corrections, 26 runs: 1 to 4 s each on 4 vCPUs (AMD EPYC), summing to 59 s.", "Its runs, timed or not, include those on the perfect crystal, and the semilocal search for the defect's structures."]}}